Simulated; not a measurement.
{"formula": "Ca3HfZr2As6", "space_group": "C2/m", "property": "relaxed structure and formation energy", "method": {"name": "r²SCAN", "program": "dft", "known_error": "On compounds other than oxides and halides in our tests, it missed measured formation enthalpies by 0.06 eV per atom and volumes by 1.6% on average. Its competing phases and elements may have used any of our builds. Put on one zero, their energies agreed within 0.13 meV per atom in nine of ten, but about one magnetic run in fifty ended in another state."}, "notes": ["A learned potential took the relaxation's first steps, and DFT finished it. No distortion of lower symmetry was looked for, except any that an order of spins or orbitals brings, so the crystal may be unstable against one.", "The values with spin–orbit coupling rest on a further run, with no atom moved. All the others leave it out.", "The hull is built from a list of measured and predicted phases of these elements, in the same method. Most of those were relaxed by a learned potential and then loosely by DFT, which in a few left the potential's cell as it was.", "In our tests the cohesive energies of 22 transition metals missed by 0.4 eV per atom on average, and a compound carries its elements' errors in proportion.", "The states at the Fermi level are averaged over about 0.1 eV.", "A label such as Ca1 counts that element's sites, in the structure's order.", "Our list of phases has no other structure of this formula, so none was compared."], "structure": {"cell": {"a": 6.85, "b": 11.873, "c": 7.157, "beta": 108.63}, "sites": [["Ca", "2a", 0, 0, 0], ["Ca", "4g", 0, 0.3325, 0], ["Hf", "2d", 0, 0.5, 0.5], ["Zr", "4h", 0, 0.1665, 0.5], ["As", "4i", 0.2442, 0, 0.7257], ["As", "8j", 0.2407, 0.3344, 0.7254]], "relaxed_in": "r²SCAN", "before_relaxation": {"source": "a calculated one from the Alexandria database", "space_group": "C2/m", "cell": {"a": 6.863, "b": 11.886, "c": 7.189, "beta": 108.53}, "sites": [["Ca", "2a", 0, 0, 0], ["Ca", "4g", 0, 0.3323, 0], ["Hf", "2d", 0, 0.5, 0.5], ["Zr", "4h", 0, 0.1664, 0.5], ["As", "4i", 0.2448, 0, 0.7265], ["As", "8j", 0.2407, 0.3345, 0.726]]}}, "values": {"formation_energy_eV_per_atom": -1.39, "energy_above_hull_meV_per_atom": 0, "cohesive_energy_eV_per_atom": 4.82, "band_gap_eV": 0.0, "states_at_fermi_level_per_eV_per_atom": 0.12, "unenhanced_sommerfeld_coefficient_mJ_per_K2_per_mol_of_atoms": 0.27, "density_g_per_cm3": 5.6, "volume_Å3_per_atom": 22.98, "magnetic_order": "none", "formation_energy_with_spin_orbit_eV_per_atom": -1.391, "band_gap_with_spin_orbit_eV": 0.0, "states_at_fermi_level_with_spin_orbit_per_eV_per_atom": 0.12, "dimensions_of_bonding": 3, "is_polar": false, "nearest_neighbours_Å": {"Hf–As": 2.74, "Zr–As": 2.76, "Ca–As": 2.94}, "neighbours": {"Ca1": "6 As (4 at 2.94 and 2 at 2.96 Å) [CaAs₆ octahedron, angles 84 to 96°]", "Ca2": "6 As (2 at 2.94 and 4 at 2.95 Å) [CaAs₆ octahedron, angles 84 to 96°]", "Hf": "6 As at 2.74 Å [HfAs₆ octahedron]", "Zr": "6 As at 2.76 Å [ZrAs₆ octahedron]", "As1": "1 Hf at 2.74 Å, 2 Zr at 2.76 Å and 3 Ca (2 at 2.95 and 1 at 2.96 Å)", "As2": "1 Hf at 2.74 Å, 2 Zr at 2.76 Å and 3 Ca (2 at 2.94 and 1 at 2.95 Å)"}, "shortest_distances_of_other_pairs_Å": {"Ca–Ca": 3.95, "Zr–Zr": 3.95, "Hf–Zr": 3.95}, "lowest_mixture_of_other_formulas": [{"formula": "CaZrAs2", "space_group": "R-3m", "share_of_atoms": 0.667, "formation_energy_eV_per_atom": -1.407, "structure_is_from": "Alexandria"}, {"formula": "CaHfAs2", "space_group": "R-3m", "share_of_atoms": 0.333, "formation_energy_eV_per_atom": -1.358, "structure_is_from": "Alexandria"}], "energy_above_that_mixture_meV_per_atom": 0}, "notes_on_the_results": {"notes": ["Through its 6 As, each Ca shares edges with 6 Ca, 2 Hf and 4 Zr, and corners with 2 Hf and 4 Zr. Through its 6 As, Hf shares edges with 6 Ca and 6 Zr, and corners with 6 Ca. Through its 6 As, Zr shares edges with 6 Ca, 3 Hf and 3 Zr, and corners with 6 Ca.", "The formation energy is relative to fcc Ca, hcp Hf, ω-Zr (lower in r²SCAN than its usual form) and black As (not its usual form).", "No moments survive from a start with parallel spins."]}, "run_times": {"relaxation_and_ground_state": ["The learned potential PET-MAD, first guess at the structure, which DFT may not use (12 atoms): 17 s on 4 vCPUs (AMD EPYC).", "r²SCAN single point, 2 runs (12 atoms): 18 s (32 k-points, spin-polarised) and 26 s (5×5×5 k-mesh, light settings) on 4 vCPUs.", "r²SCAN single point, 2 runs (12 atoms): 11 s (5×5×5 k-mesh, spin-polarised, light settings) and 16 s (360 k-points) on 16 vCPUs (AMD EPYC).", "r²SCAN relaxation (12 atoms, 160 k-points, 4 steps): 15 s on 16 vCPUs (AMD EPYC).", "r²SCAN single point with band energies (12 atoms, 180 k-points, bands at 222 k-points): 26 s on 16 vCPUs (AMD EPYC).", "r²SCAN single point with density of states (12 atoms, 80 k-points, 640-point k-mesh for the density of states): 17 s on 16 vCPUs (AMD EPYC).", "r²SCAN+SOC single point with density of states (12 atoms, 80 k-points, 640-point k-mesh for the density of states): 66 s on 16 vCPUs (AMD EPYC).", "Together these used 44 vCPU-minutes."]}}